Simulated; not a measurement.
{"formula": "CaAgAl6", "space_group": "P4/mmm", "property": "plasma frequency and Fermi velocity", "method": {"name": "r²SCAN", "program": "The DFT code and BoltzTraP2 26.3.1", "known_error": "In our tests on 28 metals, its plasma frequencies missed the measured ones by 13% in the median and were mostly too high, most of all in the magnets Fe and FeSn, at 1.7 and 2.6 times the measured."}, "notes": ["BoltzTraP2 interpolated the bands from 312 irreducible k-points. The sums over the Fermi surface are at 300 K, without spin–orbit coupling. The plasma frequency is Drude's, unscreened. All electrons are taken to have one mean free path λ, which isn't calculated. Correlations that make electrons heavier are left out."], "values": {"plasma_frequency_eV": 4.32, "rms_fermi_velocity_1e5_m_per_s": 9.03, "resistivity_times_mean_free_path_1e-16_ohm_m2": 25.2, "lowest_plasma_frequency_eV": 3.54, "highest_plasma_frequency_eV": 4.66, "resistivity_times_mean_free_path_along_best_axis_1e-16_ohm_m2": 22.5, "resistivity_times_mean_free_path_along_worst_axis_1e-16_ohm_m2": 33.1}, "structure": {"cell": {"a": 4.266, "c": 8.74}, "sites": [["Ca", "1a", 0, 0, 0], ["Ag", "1b", 0, 0, 0.5], ["Al", "2h", 0.5, 0.5, 0.1464], ["Al", "4i", 0, 0.5, 0.3251]], "relaxed_in": "r²SCAN", "starting_structure": "a calculated one from the Alexandria database"}, "ground_state": {"method": "r²SCAN", "program": "dft", "energy_above_hull_meV_per_atom": 40, "magnetic_order": "none"}, "notes_on_the_results": {"notes": ["The plasma frequency is 4.66 eV in the ab plane and 3.54 along c, with a root mean square of 4.32. On their own k-mesh, these sums have 0.17 states per eV and atom at the Fermi level.", "The resistivity times λ is 22.5 × 10⁻¹⁶ Ω m² in the ab plane and 33.1 along c, with a harmonic mean of 25.2."]}, "run_times": {"this_property": ["r²SCAN single point with band energies, 2 runs (8 atoms, 294 k-points): 10 s (bands at 60 k-points) and 12 s (bands at 126 k-points) on 4 vCPUs (AMD EPYC).", "r²SCAN single point with band energies, 3 runs (8 atoms, 294 k-points): from 6 s (bands at 312 k-points) to 7 s (bands at 320 k-points) on 16 vCPUs (AMD EPYC), summing to 20 s.", "BoltzTraP2, band interpolation and Boltzmann transport, 3 runs (8 atoms, 4 bands): from 7 s (60 irreducible k-points) to 11 s (312 irreducible k-points) on 4 vCPUs (AMD EPYC), summing to 28 s.", "Together these used 8.7 vCPU-minutes."]}}